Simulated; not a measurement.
{"formula": "BiZrIrO6", "space_group": "P-31c", "property": "Mössbauer parameters", "of": {"nucleus": "193Ir"}, "method": {"name": "r²SCAN", "program": "dft", "known_error": "These runs use the DFT code's usual PAW data, as the ground state did."}, "notes": ["The hyperfine field rests on the calculated magnetic order, leaves out its orbital and dipolar parts, which can be as large, and isn't given as a value. It has hardly been tested at this nucleus, and may be several times off.", "Spin–orbit coupling is left out, which can move the gradients at and beside Bi and Ir. In our tests it moved some heavy elements' by next to nothing, and Bi's in Bi₂Se₃ by over half.", "The gradients are those of the magnetic state, whose order, uneven filling of the orbitals or slight distortion can give a site a gradient or an asymmetry that the structure's symmetry forbids.", "The gradient at Ir depends on how its open d shell is filled, which spin–orbit coupling, left out here, can change. In our tests on four salts of Fe with nearly degenerate d orbitals, the splittings were mostly 1.6 to 3 times too large.", "The remaining notes are on the crystal's structure and ground state.", "Without a U, r²SCAN can turn an insulating oxide or halide with moments into a metal.", "The magnetic orders were compared without spin–orbit coupling, which is strong on Ir, and can change which is lowest.", "r²SCAN can give a metal moments that are too large, or that the real one lacks, and can choose the wrong order."], "caution": "The crystal's structure or ground state is in some doubt; see the notes after the results.", "values": {"sites": {"Ir": {"isomer_shift_mm_per_s": -0.36, "quadrupole_splitting_mm_per_s": 1.5, "Vzz_1e21_V_per_m2": 9.71, "asymmetry": 0, "Vzz_axis": "along c", "contact_hyperfine_field_T": null}}}, "structure": {"cell": {"a": 5.328, "c": 9.907}, "sites": [["Bi", "2b", 0, 0, 0], ["Zr", "2c", "1/3", "2/3", 0.25], ["Ir", "2d", "2/3", "1/3", 0.25], ["O", "12i", 0.0178, 0.3692, 0.6386]], "relaxed_in": "r²SCAN", "starting_structure": "a calculated one from the Alexandria database"}, "ground_state": {"method": "r²SCAN", "program": "dft", "energy_above_hull_meV_per_atom": 114, "magnetic_order": "ferromagnetic"}, "notes_on_the_results": {"notes": ["The parameters are for atoms at rest. Velocities are for the γ ray of 73 keV. The splitting has the sign of eQVzz, for the ground level's tabulated quadrupole moment Q of +751 mb (Stone, IAEA, INDC(NDS)-0833, 2021).", "At Ir the calculation gives a contact hyperfine field of −52.8 T, counted as positive along the crystal's net spin moment.", "By Löwdin's projections in the DFT code, Ir's d orbitals hold 6.79 electrons, and dxy + dx²−y² − (dxz + dyz)/2 − dz² is +0.11, with z along the axis of Vzz. These counts move charge from anions to cations, so they compare only between sites with like neighbours, and to about 0.03 electron. A positive imbalance makes Vzz more positive, but uneven p orbitals, which aren't counted, often outweigh it.", "The isomer shift is against Ir metal, from the density at the nucleus by a straight line that is fitted to the measured shifts of 7 sites. So few sites make the known error itself unsure, and five of them are complex ions, which we calculated in salts of our own choice.", "The remaining notes are on the crystal's structure and ground state.", "The Ir ions lie on a symmetry axis and, by a rough count from the net moment, may have their d level partly filled. Uniform strains that split it led to no clearly lower state, but no run started from a Jahn–Teller distortion that alternates from ion to ion. So r²SCAN could have missed a gap that needs such a distortion, or an order of the orbitals or charges.", "Spin–orbit coupling takes the ground state's density of states at the Fermi level from 0.27 to 0.18 per eV per atom."]}, "run_times": {"this_property": ["r²SCAN single point with electric field gradients (18 atoms, 1,008 k-points, spin-polarised): 1.7 min on 16 vCPUs (Intel Xeon).", "r²SCAN single point with electric field gradients on a coarser k-mesh as a check (18 atoms, 500 k-points, spin-polarised): 1.8 min on 4 vCPUs (Intel Xeon).", "r²SCAN single point (18 atoms, 600 k-points, spin-polarised): 69 s on 16 vCPUs (Intel Xeon).", "Together these used 52 vCPU-minutes."]}}